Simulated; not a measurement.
{"formula": "CuZn2InSe4", "space_group": "I-42m", "property": "surface energy and band edges", "of": {"face": "(0 0 1)", "termination": "half a plane of Zn, with 2 Se at 1.40 Å beneath it as cut"}, "method": {"name": "r²SCAN on a slab, with HSE06 for the band edges that are marked so", "program": "dft", "known_error": "In our tests on ten faces, ionisation energies were on average 0.4 eV off in HSE06 and 0.8 in r²SCAN, and up to 1.1 and 1.7 too low (MgO), and seven faces' affinities 0.3 and 0.4 eV off on average, and up to 0.9 and 1.2; the surface energy is untested."}, "notes": ["The cut leaves half of one plane on each side, and a face that ends in a whole plane can have very different values.", "The cut breaks 12.2 Zn–Se (2.47 Å) bonds per nm², for the two new faces together.", "The slab is bare and stoichiometric. A learned potential (PET-OMat) chose its cut and starting positions, from which r²SCAN relaxed it, with its middle held. A reconstruction may have been missed.", "The remaining notes are on the crystal's structure and ground state.", "r²SCAN puts Cu's and Ag's filled d levels too high, so such a compound's gap is typically 0.6 to 1.1 eV too narrow, and can close."], "caution": "Some of these results are doubtful; see the notes after them.", "values": {"surface_energy_J_per_m2": 0.55, "ionisation_energy_eV": 4.96, "electron_affinity_eV": 4.25, "ionisation_energy_hse06_eV": 5.48, "electron_affinity_hse06_eV": 4.04, "gap_at_face_eV": 0.71, "tensile_surface_stress_averaged_over_directions_N_per_m": -0.1, "outer_atoms_move_out_from_slab_middle_A": {"Zn": -1.23}}, "structure": {"cell": {"a": 5.735, "c": 11.497}, "sites": [["Cu", "2a", 0, 0, 0], ["Zn", "4d", 0, 0.5, 0.25], ["In", "2b", 0, 0, 0.5], ["Se", "8i", 0.2356, 0.2356, 0.1284]], "relaxed_in": "r²SCAN", "starting_structure": "a calculated one from the Materials Project", "slab": {"atoms": 32, "thickness_A": 23.0, "surface_cell": {"a": 5.73, "b": 5.73, "gamma": 90.0}}}, "ground_state": {"method": "r²SCAN", "program": "dft", "energy_above_hull_meV_per_atom": 5, "magnetic_order": "none"}, "notes_on_the_results": {"notes": ["Relaxing moves Zn atoms by up to 1.2 Å, so the values are of a face that has rearranged, and may no longer end as it was cut."]}, "run_times": {"this_property": ["The learned potential PET-OMat, first guess at the structure, which DFT may not use (8 atoms): 7 s on 4 vCPUs (Intel Xeon).", "The learned potential PET-OMat, screening and relaxations of candidate slabs, 3 runs (at most 128 atoms): from 95 s (1 face) to 9.1 min (13 faces) on 16 vCPUs (AMD EPYC), summing to 12 min.", "r²SCAN single point, 6 runs (cell with vacuum): from 29 s (40 atoms, 16 k-points) to 92 s (64 atoms, 15 k-points) on 16 vCPUs, summing to 6.0 min.", "r²SCAN single point, 7 runs: from 21 s (8 atoms, 144 k-points) to 69 s (16 atoms, 105 k-points) on 4 vCPUs (AMD EPYC), summing to 5.1 min.", "r²SCAN relaxation in a fixed cell, 6 runs (cell with vacuum): from 27 s (24 atoms, 16 k-points, 4 steps) to 2.6 min (64 atoms, 8 k-points, 4 steps) on 16 vCPUs, summing to 6.3 min.", "r²SCAN single point with band energies, 3 runs (cell with vacuum): from 61 s (40 atoms, 16 k-points, bands at 13 k-points) to 2.8 min (64 atoms, 15 k-points, bands at 18 k-points) on 16 vCPUs, summing to 4.9 min.", "r²SCAN single point with band energies, 2 runs (8 atoms, bands at 1 k-point): 11 s (75 k-points) and 12 s (5×5×5 k-mesh) on 4 vCPUs (AMD EPYC).", "HSE06 single point (8 atoms, 75 k-points): 20 s on 16 vCPUs (AMD EPYC).", "HSE06 single point, 2 runs (24 atoms, 9 k-points, cell with vacuum): 6.8 to 12 min each on 16 vCPUs.", "HSE06 single point (48 atoms, 6 k-points, cell with vacuum): 52 min on 32 vCPUs (AMD EPYC).", "Together these used 41 vCPU-hours.", "These runs were for 3 cuts of its faces together."]}}